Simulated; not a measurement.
{"formula": "Cs2NpF8", "space_group": "I4/mmm", "property": "Bader charges", "method": {"name": "r²SCAN+U (U = 1 eV on Np), with Bader's analysis of the density", "program": "our DFT code", "known_error": "In our tests on over 100 crystals, our DFT code's and VASP's mean charges of an element differed by 0.01 e in the median, and by about 0.3 e at most, in perchlorates, where our DFT code's match a calculation with all the electrons."}, "notes": ["A Bader charge is not an oxidation state: in a salt it's usually smaller, and in an alloy it also counts how the atoms share the space.", "Our own script averages the atoms' charges, and gives any maximum of the density on a bond between two like atoms of a non-metal or metalloid to those atoms.", "The values leave out spin–orbit coupling.", "The remaining notes are on the crystal's structure and ground state.", "The ground state's moments on neptunium are the spins alone, without the orbital moments that spin–orbit coupling brings. The real moments on neptunium, and their order, may be quite different, or they may vanish.", "With spin–orbit coupling a gap in r²SCAN+U is usually too narrow, so it needn't be nearer the real one than the gap without.", "r²SCAN+U can choose the wrong magnetic order, or give one to a crystal that really has none."], "caution": "The crystal's structure or ground state is in some doubt; see the notes after the results.", "structure": {"cell": {"a": 7.063, "c": 11.176}, "sites": [["Cs", "4d", 0, 0.5, 0.25], ["Np", "2a", 0, 0, 0], ["F", "16m", 0.1733, 0.1733, 0.1091]], "relaxed_in": "r²SCAN+U (U = 1 eV on Np)", "starting_structure": "a guess, made by putting other elements into another crystal's structure, and relaxing or resizing it with learned potentials"}, "values": {"mean_charges_e": {"Cs": 0.96, "Np": 3.21, "F": -0.64}, "mean_basin_volumes_Å3": {"Cs": 35.8, "Np": 13.2, "F": 15.6}}, "ground_state": {"method": "r²SCAN+U", "program": "our DFT code", "energy_above_hull_meV_per_atom": 0, "magnetic_order": "ferromagnetic", "kind_of_order_is_decided_in_this_method": false}, "notes_on_the_results": {"notes": ["The basins leave out 25% of the cell, where the density is under 0.001 electrons per bohr³.", "The remaining notes are on the crystal's structure and ground state.", "The magnetic order is undecided, since the lowest states are too close to rank with confidence. The spins lie 7.1 Å or more apart and hardly couple, so they would be paramagnetic at all but the lowest temperatures.", "The gap depends on the order: in r²SCAN+U and on the same k-points, another state, with opposed spins and no net moment, has a gap that is 0.07 eV wider."]}, "run_times": {"this_property": ["Our DFT code, r²SCAN+U single point with Bader charges (11 atoms, 128 k-points, spin-polarised): 64 s on 4 vCPUs (Intel Xeon)."]}}